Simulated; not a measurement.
{"formula": "Na4Ni5O10", "space_group": "P-1", "property": "effective masses", "method": {"name": "r²SCAN+U without spin–orbit coupling or phonons, as the bare bands' conductivity masses, averaged over each edge's carriers at 300 K", "program": "The DFT code and BoltzTraP2 26.3.1"}, "notes": ["A carrier's mass is the harmonic mean over directions.", "The distance to the next band is the least at one k-point, among the states within 0.1 eV of the edge.", "The moments are held in their order, which a real crystal may have lost at 300 K. Another order, even of nearly the same energy, can halve or double a heavy mass.", "Values are capped at 50 mₑ. A heavier mass is only rough, and the interpolation's noise can make it far too light.", "These masses can depend strongly on the U, and with the same U two codes differed by a quarter in one of our tests. Real carriers in such a crystal may hop as small polarons, which are left out.", "The remaining notes are on the crystal's structure and ground state.", "In our tests on oxides of divalent Mn or Ni, the gap in r²SCAN with a U was mostly too narrow, by up to 1.8 eV.", "r²SCAN+U can choose the wrong magnetic order, or give one to a crystal that really has none."], "caution": "Some of these results are doubtful; see the notes after them.", "structure": {"cell": {"a": 5.12, "b": 6.266, "c": 6.847, "alpha": 110.05, "beta": 96.36, "gamma": 106.21}, "sites": [["Na", "2i", 0.1857, 0.8786, 0.3741], ["Na", "2i", 0.3993, 0.306, 0.8103], ["Ni", "1a", 0, 0, 0], ["Ni", "2i", 0.2037, 0.4027, 0.4026], ["Ni", "2i", 0.3983, 0.8006, 0.7958], ["O", "2i", 0.1021, 0.9051, 0.711], ["O", "2i", 0.1301, 0.4897, 0.6755], ["O", "2i", 0.316, 0.3185, 0.1408], ["O", "2i", 0.3321, 0.8856, 0.0737], ["O", "2i", 0.479, 0.7234, 0.5231]], "relaxed_in": "r²SCAN+U (U = 2.4 eV on Ni)", "starting_structure": "a calculated one from the Materials Project"}, "values": {"electron_mass_mₑ": 7.7, "electron_masses_by_direction_mₑ": {"at 18° from the normal to the ab plane": 3.5, "at 8° from the normal to the bc plane": 13, "at 16° from b": 32}, "electron_density_of_states_mass_mₑ": 9.7, "effective_density_of_conduction_states_at_300_K_per_cm3": 7.6e+20, "distance_to_the_next_conduction_band_of_its_spin_eV": 0.03, "hole_mass_mₑ": 8.0, "hole_masses_by_direction_mₑ": {"along a": 2.9, "at 16° from b": 40, "at 3° from the normal to the ab plane": "over 50"}, "hole_density_of_states_mass_mₑ": 12, "effective_density_of_valence_states_at_300_K_per_cm3": 1.1e+21, "distance_to_the_next_valence_band_of_its_spin_eV": 0.03}, "ground_state": {"method": "r²SCAN+U", "program": "dft", "energy_above_hull_meV_per_atom": 0, "magnetic_order": "antiferromagnetic", "kind_of_order_is_decided_in_this_method": false}, "notes_on_the_results": {"notes": ["Holes: 2.89 mₑ along a, 39.7 at 16° from b and 240 at 3° from the normal to the ab plane, with a harmonic mean of 7.99. Their density-of-states mass, with all bands and valleys, is 12.3 mₑ. At the edge's own wavevector, the next band of its spin lies 0.28 eV lower. Among the states within 0.1 eV of the edge, that vertical distance falls to about 0.03 eV.", "The gap of these bands, 0.70 eV, is well under HSE06's, 2.00, but HSE06 can overstate the gaps of such compounds, so either may be the nearer.", "The magnetic cell is twice as large as the crystal's primitive cell. That folds the bands, so the next band can be the same one, brought from another wavevector.", "The remaining notes are on the crystal's structure and ground state.", "The magnetic order is undecided, since the lowest states are too close to rank with confidence.", "The gap depends on the order: in r²SCAN+U and on the same k-points, another state, with a net moment of 2.0 μB per formula unit, has a gap that is 0.07 eV wider."], "on_the_method": {"known_error": "We have no test on magnets or on bands as narrow as its electrons' and holes', whose masses depend strongly on the functional and the U, and whose real carriers often hop as small polarons."}}, "run_times": {"this_property": ["r²SCAN+U single point with band energies, 9 runs (38 atoms, 144 k-points, spin-polarised): from 61 s (bands at 1 k-point) to 4.5 min (bands at 160 k-points) on 16 vCPUs, summing to 22 min.", "BoltzTraP2, band interpolation and Boltzmann transport (38 atoms, 18 bands, 523 irreducible k-points): 12 s on 4 vCPUs (AMD EPYC).", "Together these used 5.8 vCPU-hours."]}}